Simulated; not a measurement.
{"formula": "Rb2NbO3F", "space_group": "I4mm", "property": "relaxed structure and formation energy", "method": {"name": "r²SCAN", "program": "dft", "known_error": "On oxides and halides in our tests, it missed measured formation enthalpies by 0.07 eV per atom and volumes by 1% on average. Its competing phases and elements may have used any of our builds. Put on one zero, their energies agreed within 0.13 meV per atom in nine of ten, but about one magnetic run in fifty ended in another state."}, "notes": ["A learned potential took the relaxation's first steps, and DFT finished it. No distortion of lower symmetry was looked for, except any that an order of spins or orbitals brings, so the crystal may be unstable against one.", "The hull is built from a list of measured and predicted phases of these elements, in the same method. Most of those were relaxed by a learned potential and then loosely by DFT, which in a few left the potential's cell as it was.", "In our tests the cohesive energies of 22 transition metals missed by 0.4 eV per atom on average, and a compound carries its elements' errors in proportion.", "A label such as Rb1 counts that element's sites, in the structure's order.", "The formation energy is relative to bcc Rb, bcc Nb, O₂ molecules and F₂ molecules.", "The gap in r²SCAN is typically 20 to 30% too narrow, by our tests."], "values": {"formation_energy_eV_per_atom": -2.783, "energy_above_hull_meV_per_atom": 0, "cohesive_energy_eV_per_atom": 5.26, "band_gap_eV": 2.06, "gap_is_direct": false, "least_direct_gap_eV": 2.94, "density_g_per_cm3": 4.73, "volume_Å3_per_atom": 16.58, "magnetic_order": "none", "dimensions_of_bonding": 3, "is_polar": true, "nearest_neighbours_Å": {"Nb–O": 1.81, "Nb–F": 2.26, "Rb–F": 2.83}, "neighbours": {"Rb1": "1 F at 2.84 Å and 8 O (4 at 2.85 and 4 at 3.10 Å)", "Rb2": "4 F at 2.83 Å and 5 O (4 at 2.92 and 1 at 3.11 Å)", "Nb": "5 O (1 at 1.81 and 4 at 2.01 Å) and 1 F at 2.26 Å [NbO₅F octahedron, uneven bonds, angles 84 to 96°]", "O1": "1 Nb at 1.81 Å and 5 Rb (4 at 2.85 and 1 at 3.11 Å)", "O2": "2 Nb at 2.01 Å (168° apart) and 4 Rb (2 at 2.92 and 2 at 3.10 Å)", "F": "1 Nb at 2.26 Å and 5 Rb (4 at 2.83 and 1 at 2.84 Å)"}, "shortest_distances_of_other_pairs_Å": {"Rb–Nb": 3.56, "Rb–Rb": 3.95, "Nb–Nb": 4.0}, "lowest_mixture_of_other_formulas": [{"formula": "Rb5Nb4O12F", "space_group": "P2_1/c", "share_of_atoms": 0.786, "formation_energy_eV_per_atom": -2.752, "structure_is_by_analogy": true}, {"formula": "RbF", "space_group": "Fm-3m", "share_of_atoms": 0.214, "formation_energy_eV_per_atom": -2.87, "structure_is_from": "the Materials Project"}], "energy_above_that_mixture_meV_per_atom": -5}, "structure": {"cell": {"a": 3.998, "c": 14.522}, "sites": [["Rb", "2a", 0, 0, 0], ["Rb", "2a", 0, 0, 0.3095], ["Nb", "2a", 0, 0, 0.6485], ["O", "2a", 0, 0, 0.5237], ["O", "4b", 0, 0.5, 0.1634], ["F", "2a", 0, 0, 0.8042]], "relaxed_in": "r²SCAN", "before_relaxation": {"source": "a calculated one, made by putting other elements into a structure from the Materials Project or the Crystallography Open Database and relaxing it with the learned potential PET-OMat", "space_group": "I4mm", "cell": {"a": 4.049, "c": 14.951}, "sites": [["Rb", "2a", 0, 0, 0], ["Rb", "2a", 0, 0, 0.3062], ["Nb", "2a", 0, 0, 0.6478], ["O", "2a", 0, 0, 0.5245], ["O", "4b", 0, 0.5, 0.1627], ["F", "2a", 0, 0, 0.8047]]}}, "notes_on_the_results": {"notes": ["Through its 5 O and 1 F, Nb shares corners with 4 Nb (Nb–O–Nb 168°). That count leaves out Rb.", "Another structure of this formula, one built by analogy with a form of K₂NbO₃F, in space group Cm, is level with the crystal, and has nearly the same volume.", "No moments survive from a start with parallel spins.", "The band gap is indirect, from the zone-boundary point k = (0.5, 0.5, 0) to Γ. The least direct gap lies at Γ. Here k is in the reciprocal axes of the conventional cell."]}, "run_times": {"relaxation_and_ground_state": ["r²SCAN single point, 2 runs (7 atoms): 10 s (72 k-points, spin-polarised) and 10 s (400 k-points) on 4 vCPUs (Intel Xeon).", "r²SCAN relaxation (7 atoms, 72 k-points, 4 steps): 10 s on 4 vCPUs (Intel Xeon).", "r²SCAN single point with band energies, 4 runs (7 atoms, 72 k-points): from 6 s (bands at 7 k-points) to 13 s (bands at 60 k-points) on 4 vCPUs (Intel Xeon), summing to 33 s.", "Together these used 4.2 vCPU-minutes."]}}